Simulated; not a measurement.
{"formula": "W", "space_group": "Im-3m", "property": "dilute substitutional solute", "of": {"solute": "Ti"}, "method": {"name": "r²SCAN supercell, relaxed in a fixed cell and corrected for its strain", "program": "dft", "known_error": "In pure non-magnetic metals, plain r²SCAN missed 22 measured heats of solution by 0.13 eV on average and up to 0.5, 32 changes of volume by 0.6 Å³ and up to 3.8, with transition metals' the worst, and 18 bindings with a vacancy by 0.07 eV and up to 0.2, and all three heats at saturation were 0.3 to 0.7 eV too high."}, "notes": ["One atom of Ti took the place of one of W in a supercell of 54 atoms that repeats every 9.5 Å, and the atoms were relaxed in the fixed cell.", "No site between the atoms was calculated. Each relaxation kept its starting symmetry, so a lower form with less would have been missed. Zero-point motion and the entropy of vibrations are left out.", "The values leave out spin–orbit coupling."], "values": {"replaces": "W", "heat_of_solution_from_its_element_eV": -0.78, "heat_of_solution_at_saturation_eV": -0.1, "change_of_volume_Å3_per_solute_atom": -0.5, "strongest_binding_with_a_neighbouring_vacancy_eV": -0.13}, "structure": {"cell": {"a": 3.169}, "sites": [["W", "2a", 0, 0, 0]], "relaxed_in": "r²SCAN", "starting_structure": "a measured one from the Crystallography Open Database"}, "ground_state": {"method": "r²SCAN", "program": "dft", "energy_above_hull_meV_per_atom": 0, "magnetic_order": "none"}, "notes_on_the_results": {"notes": ["Its heat of solution is −0.78 eV, counted from ω-Ti (space group P6/mmm, lower in r²SCAN than its usual form), so dissolving it gives off heat. At saturation the heat is −0.10 eV, with a chemical potential, counted from the element at 0 K, of −0.68 eV for Ti, in equilibrium with solid TiW₁₅ from our own calculations. That heat depends on how stable solid TiW₁₅ really is, for which only a predicted structure was used. With little or no cost even then, it may dissolve far beyond the dilute limit, or form a compound that isn't listed.", "Relaxing moves the nearest atoms: 14 W by under 0.01 Å on average. By the cell's stress and the host's bulk modulus, each atom of Ti would shrink the crystal by 0.5 Å³, or 3% of a mean atom's volume. The Ti has next to no moment.", "Its binding energy with a vacancy of W at 2.74 Å is −0.13 eV, so they repel. There the Ti moves 0.10 Å towards the empty site. With other neighbours it is −0.41 eV for W at 3.17 Å. Each is counted from the solute and the vacancy in cells of their own, with every cell corrected for its strain."]}, "run_times": {"this_property": ["Choice of a supercell: 3 s on 16 vCPUs (Intel Xeon).", "r²SCAN single point, 3 runs (1 atom, 24×24×24 k-mesh): 5 s each on 4 vCPUs (AMD EPYC), summing to 15 s.", "r²SCAN single point, 10 runs: from 24 s (54 atoms, 3×3×3 k-mesh, spin-polarised) to 2.3 min (53 atoms, 256 k-points) on 16 vCPUs (AMD EPYC), summing to 11 min.", "r²SCAN relaxation in a fixed cell, 8 runs (3×3×3 k-mesh): from 13 s (54 atoms, 4 steps) to 43 s (53 atoms, 5 steps) on 16 vCPUs (AMD EPYC), summing to 3.5 min.", "Together these used 3.8 vCPU-hours.", "Its runs, timed or not, include those on the perfect crystal, but not any shared ones behind its elements' energies and its competing phases."]}}